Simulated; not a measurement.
{"formula": "AgZnF3", "space_group": "P4/mbm", "property": "phonon spectrum", "method": {"name": "harmonic phonons by finite displacements in r²SCAN", "program": "Our DFT code for the forces and phonopy 4.13 for the interpolation, with our own scripts for the force constants and sums", "known_error": "In our tests of r²SCAN, 11 of 136 crystals with a measured structure had an imaginary mode, and in 7 crystals whose lowest mode was at 20i to 73i cm⁻¹, VASP's lay within 9 cm⁻¹ of it."}, "notes": ["The force constants are from frozen waves at 7 distinct wavevectors, on a superlattice that is at least 13 Å across.", "The LO–TO splitting is from Born charges and ε∞ found by perturbation theory in our DFT code with r²SCAN.", "The optical frequencies at Γ are without the shift of the longitudinal modes.", "The zone's boundary is listed only where a wave doubles the cell.", "The dispersion's lines are in the reciprocal axes of the conventional cell, and run from Γ up to the wave that doubles the primitive cell. A point with * is interpolated, which is least sure for the lowest branches, and can make a real mode imaginary. At ζ = 0 the longitudinal modes have their shift for that direction.", "A negative frequency is an imaginary one.", "The remaining notes are on the crystal's structure and ground state.", "r²SCAN puts Cu's and Ag's filled d levels too high, so such a compound's gap is typically 1 to 2 eV too narrow, and can close."], "caution": "Some of these results are doubtful; see the notes after them.", "values": {"has_imaginary_modes": true, "most_imaginary_frequency_cm-1": -53, "most_imaginary_at": "Z", "highest_frequency_cm-1": 517, "optical_frequencies_at_gamma_cm-1": [39, 39, 65, 87, 87, 113, 117, 133, 133, 150, 150, 151, 151, 194, 195, 195, 199, 208, 244, 244, 290, 291, 421, 421, 425, 434, 472], "highest_longitudinal_frequency_at_gamma_cm-1": 489, "frequencies_at_zone_boundary_cm-1": {"Z": [-53, -53, 43, 43, 86, 86, 87, 87, 105, 111, 146, 146, 170, 170, 190, 208, 209, 231, 235, 235, 243, 243, 279, 290, 291, 322, 416, 416, 446, 517], "A": [25, 25, 39, 39, 69, 69, 85, 85, 109, 109, 137, 137, 165, 165, 197, 197, 210, 210, 244, 244, 279, 279, 284, 284, 294, 294, 409, 409, 487, 487], "R": [41, 41, 52, 52, 80, 80, 88, 88, 103, 103, 143, 143, 176, 176, 193, 193, 222, 222, 228, 228, 250, 250, 287, 287, 334, 334, 368, 368, 502, 502], "X": [41, 41, 58, 58, 67, 67, 102, 102, 119, 119, 122, 122, 153, 153, 177, 177, 181, 181, 207, 207, 211, 211, 293, 293, 372, 372, 429, 429, 471, 471], "M": [50, 50, 71, 71, 73, 73, 83, 83, 91, 91, 146, 146, 154, 154, 155, 155, 179, 179, 208, 208, 210, 210, 321, 321, 413, 413, 428, 428, 429, 429]}, "dispersion_cm-1": {"(ζ, 0, 0)": {"ζ = 0": [0, 0, 0, 39, 46, 65, 87, 97, 113, 117, 133, 133, 150, 150, 151, 168, 194, 195, 199, 208, 231, 244, 290, 291, 294, 421, 425, 434, 472, 472], "ζ = 1/4*": [30, 33, 43, 49, 63, 67, 98, 99, 106, 111, 132, 135, 152, 152, 157, 161, 193, 195, 202, 208, 222, 228, 289, 293, 325, 408, 426, 432, 472, 472], "ζ = 1/2": [41, 41, 58, 58, 67, 67, 102, 102, 119, 119, 122, 122, 153, 153, 177, 177, 181, 181, 207, 207, 211, 211, 293, 293, 372, 372, 429, 429, 471, 471]}, "(ζ, ζ, 0)": {"ζ = 0": [0, 0, 0, 39, 46, 65, 87, 97, 113, 117, 133, 133, 150, 150, 151, 168, 194, 195, 199, 208, 231, 244, 290, 291, 294, 421, 425, 434, 472, 472], "ζ = 1/4*": [35, 45, 47, 54, 69, 75, 83, 99, 105, 120, 125, 144, 146, 153, 153, 178, 183, 194, 196, 204, 209, 223, 296, 311, 343, 417, 427, 431, 454, 466], "ζ = 1/2": [50, 50, 71, 71, 73, 73, 83, 83, 91, 91, 146, 146, 154, 154, 155, 155, 179, 179, 208, 208, 210, 210, 321, 321, 413, 413, 428, 428, 429, 429]}, "(0, 0, ζ)": {"ζ = 0": [0, 0, 0, 39, 39, 65, 87, 87, 113, 117, 133, 133, 150, 150, 151, 151, 194, 195, 195, 199, 244, 244, 290, 291, 313, 421, 421, 425, 472, 489], "ζ = 1/4*": [34, 34, 51, 51, 52, 52, 87, 88, 98, 98, 142, 142, 156, 176, 182, 182, 199, 203, 216, 216, 242, 242, 285, 290, 314, 351, 419, 419, 470, 507], "ζ = 1/2": [-53, -53, 43, 43, 86, 86, 87, 87, 105, 111, 146, 146, 170, 170, 190, 208, 209, 231, 235, 235, 243, 243, 279, 290, 291, 322, 416, 416, 446, 517]}}, "density_of_states": {"bin_width_cm-1": 40, "percent_of_modes": [3, 16, 12, 11, 14, 13, 4, 8, 3, 4, 5, 2, 5], "percent_imaginary": 0.6}, "mean_frequency_cm-1": null, "zero_point_energy_meV_per_atom": null, "vibrational_entropy_J_per_K_mol_atoms": null, "isochoric_heat_capacity_J_per_K_mol_atoms": null}, "structure": {"cell": {"a": 5.537, "c": 4.037}, "sites": [["Ag", "2c", 0, 0.5, 0.5], ["Zn", "2a", 0, 0, 0], ["F", "2b", 0, 0, 0.5], ["F", "4g", 0.1852, 0.6852, 0]], "relaxed_in": "r²SCAN", "starting_structure": "a calculated one from the Alexandria database"}, "ground_state": {"method": "r²SCAN", "program": "our DFT code", "energy_above_hull_meV_per_atom": 0, "magnetic_order": "none"}, "notes_on_the_results": {"notes": ["There are imaginary modes at 1 of the 7 wavevectors that were calculated. The lowest calculated mode is 53i cm⁻¹ at Z. It has 79% of its kinetic energy on F and 21% on Ag. F moves furthest. So the crystal would distort at 0 K, unless zero-point motion prevents it. Heat can make such a structure stable, which harmonic phonons can't show.", "The sums over the modes don't count as values, since they need every mode to be real. With every imaginary mode, which is 0.6% of all, taken as a real one of the same size, the sums over the zone give a mean frequency of 202 cm⁻¹, a zero-point energy of 37.5 meV per atom, and at 298 K an entropy of 32.9 and a heat capacity of 22.5 J/(K·mol of atoms)."]}, "run_times": {"this_property": ["Our DFT code, r²SCAN single point, 9 runs (10 atoms, 256 k-points): 13 to 48 s each on 4 vCPUs (Intel Xeon), summing to 5.9 min.", "Our DFT code, r²SCAN single point, 27 runs: from 12 s (20 atoms, 128 k-points) to 65 s (40 atoms, 64 k-points) on 16 vCPUs, summing to 13 min.", "Our DFT code, r²SCAN DFPT permittivity and Born charges with their ground state (10 atoms, 175 k-points, further k-points of its own for the field's response): 22 s on 16 vCPUs (Intel Xeon).", "phonopy, phonon spectrum and thermal properties from given force constants (10 atoms): 2 s on 4 vCPUs (Intel Xeon).", "phonopy, phonon density of states from given force constants (10 atoms): 2 s on 4 vCPUs (Intel Xeon).", "phonopy, phonon dispersion from given force constants (10 atoms): 1 s on 4 vCPUs (Intel Xeon).", "Together these used 4.1 vCPU-hours."]}}